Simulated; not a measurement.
{"formula": "Sc6RuIn3", "space_group": "P2_1/m", "property": "relaxed structure and formation energy", "method": {"name": "r²SCAN", "program": "dft", "known_error": "On alloys and other crystals with few anions or none in our tests, it missed measured formation enthalpies by 0.05 eV per atom and volumes by 1.5% on average. Its competing phases and elements may have used any of our builds. Put on one zero, their energies agreed within 0.13 meV per atom in nine of ten, but about one magnetic run in fifty ended in another state."}, "notes": ["A learned potential took the relaxation's first steps, and DFT finished it. No distortion of lower symmetry was looked for, except any that an order of spins or orbitals brings, so the crystal may be unstable against one.", "The hull is built from a list of measured and predicted phases of these elements, in the same method. Most of those were relaxed by a learned potential and then loosely by DFT, which in a few left the potential's cell as it was.", "In our tests the cohesive energies of 22 transition metals missed by 0.4 eV per atom on average, and a compound carries its elements' errors in proportion.", "The states at the Fermi level are averaged over about 0.1 eV.", "A label such as Sc1 counts that element's sites, in the structure's order.", "The formation energy is relative to hcp Sc (ferromagnetic in r²SCAN, unlike the real metal; the moments lower that metal by about 40 meV per Sc atom), hcp Ru and tetragonal In.", "Our list of phases has no other structure of this formula, so none was compared.", "r²SCAN can give a metal moments that are too large, or that the real one lacks, and can choose the wrong order."], "structure": {"cell": {"a": 8.613, "b": 4.939, "c": 10.598, "beta": 106.93}, "sites": [["Sc", "2e", 0.0475, 0.25, 0.4183], ["Sc", "2e", 0.2843, 0.25, 0.006], ["Sc", "2e", 0.3691, 0.25, 0.3309], ["Sc", "2e", 0.4094, 0.25, 0.6418], ["Sc", "2e", 0.6445, 0.25, 0.1755], ["Sc", "2e", 0.8072, 0.25, 0.8286], ["Ru", "2e", 0.5395, 0.25, 0.9044], ["In", "2e", 0.1085, 0.25, 0.7185], ["In", "2e", 0.7201, 0.25, 0.5217], ["In", "2e", 0.9826, 0.25, 0.1184]], "relaxed_in": "r²SCAN", "before_relaxation": {"source": "a calculated one from the Alexandria database", "space_group": "P2_1/m", "cell": {"a": 8.649, "b": 4.945, "c": 10.63, "beta": 106.92}, "sites": [["Sc", "2e", 0.0486, 0.25, 0.4186], ["Sc", "2e", 0.2851, 0.25, 0.007], ["Sc", "2e", 0.3678, 0.25, 0.3306], ["Sc", "2e", 0.4082, 0.25, 0.6419], ["Sc", "2e", 0.6454, 0.25, 0.1758], ["Sc", "2e", 0.8058, 0.25, 0.8293], ["Ru", "2e", 0.5388, 0.25, 0.9046], ["In", "2e", 0.1075, 0.25, 0.7187], ["In", "2e", 0.7196, 0.25, 0.5207], ["In", "2e", 0.9836, 0.25, 0.1182]]}}, "values": {"formation_energy_eV_per_atom": -0.495, "energy_above_hull_meV_per_atom": 53, "cohesive_energy_eV_per_atom": 4.26, "band_gap_eV": 0.0, "states_at_fermi_level_per_eV_per_atom": 0.51, "unenhanced_sommerfeld_coefficient_mJ_per_K2_per_mol_of_atoms": 1.21, "density_g_per_cm3": 5.51, "volume_Å3_per_atom": 21.56, "magnetic_order": "antiferromagnetic", "kind_of_order_is_decided_in_this_method": true, "net_moment_μB_per_formula_unit": 0.0, "dimensions_of_bonding": 3, "is_polar": false, "nearest_neighbours_Å": {"Sc–Ru": 2.65, "Sc–In": 2.93, "Sc–Sc": 3.08}, "neighbours": {"Sc1": "7 In at 2.98 to 3.31 Å and 5 Sc at 3.17 to 3.67 Å", "Sc2": "3 Ru (1 at 2.72 and 2 at 2.91 Å), 4 In (1 at 2.98, 1 at 3.16 and 2 at 3.37 Å) and 6 Sc at 3.10 to 3.31 Å", "Sc3": "8 Sc at 3.08 to 3.31 Å and 4 In (1 at 3.11, 2 at 3.13 and 1 at 3.43 Å)", "Sc4": "1 Ru at 2.68 Å, 4 In (1 at 2.93, 2 at 3.04 and 1 at 3.28 Å) and 7 Sc at 3.08 to 3.42 Å [distorted anticuboctahedron]", "Sc5": "3 Ru (1 at 2.75 and 2 at 2.92 Å), 7 Sc at 3.10 to 3.67 Å and 4 In (1 at 3.14, 2 at 3.24 and 1 at 3.53 Å)", "Sc6": "1 Ru at 2.65 Å, 5 In at 3.00 to 3.14 Å and 5 Sc (2 at 3.13, 2 at 3.26 and 1 at 3.42 Å)", "Ru": "8 Sc at 2.65 to 2.92 Å [cube]", "In1": "8 Sc at 2.93 to 3.24 Å and 3 In (2 at 3.24 and 1 at 3.39 Å)", "In2": "11 Sc at 3.04 to 3.53 Å and 1 In at 3.39 Å [anticuboctahedron]", "In3": "9 Sc at 3.00 to 3.43 Å and 4 In (2 at 3.24 and 2 at 3.59 Å)"}, "shortest_distances_of_other_pairs_Å": {"Ru–Ru": 3.39, "Ru–In": 3.66}, "lowest_mixture_of_other_formulas": [{"formula": "Sc2In", "space_group": "P6_3/mmc", "share_of_atoms": 0.6, "formation_energy_eV_per_atom": -0.477, "structure_is_from": "the Materials Project"}, {"formula": "Sc2RuIn", "space_group": "P4/mmm", "share_of_atoms": 0.4, "formation_energy_eV_per_atom": -0.655}], "energy_above_that_mixture_meV_per_atom": 53}, "run_times": {"relaxation_and_ground_state": ["The learned potential PET-MAD, first guess at the structure, which DFT may not use (20 atoms): 13 s on 4 vCPUs (Intel Xeon).", "r²SCAN single point (20 atoms, 24 k-points, spin-polarised): 42 s on 4 vCPUs (Intel Xeon).", "r²SCAN single point, 36 runs: from 10 s (20 atoms, 72 k-points, light settings) to 3.2 min (40 atoms, 48 k-points, spin-polarised, light settings) on 16 vCPUs, summing to 33 min.", "r²SCAN relaxation (20 atoms, 96 k-points, spin-polarised, 6 steps): 98 s on 16 vCPUs (Intel Xeon).", "r²SCAN single point, 9 runs (spin-polarised, light settings): from 75 s to 17 min (both of those: 40 atoms, 48 k-points) on 16 vCPUs, summing to 41 min.", "r²SCAN single point with band energies (40 atoms, 100 k-points, bands at 111 k-points, spin-polarised): 2.4 min on 16 vCPUs (AMD EPYC).", "Together these used 21 vCPU-hours."]}}